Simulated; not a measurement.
{"material": "amorphous SiO₂/largely crystalline HfO₂ with an oxide layer of 75% Ge and 25% Ce", "family": "dipole layers between amorphous silica and largely crystalline hafnia", "design": {"dopant": "Ge", "codopant": "Ce", "share": 25}, "added_cations_1e14_per_cm2": {"Ce": 1.81, "Ge": 5.44}, "method": "Learned potentials made this structure. NEP89 quenched the two films, and PET-MAD relaxed them, and then, with every mass set to 25 u, melted the middle of the stack at 5000 K, held it at 3200 K for 4.5 ps, cooled it to 1400 K in 9 ps and then to 100 K, and relaxed it. r²SCAN at 500 eV (PAW, Γ point, dipole correction) then relaxed it for up to 12 steps, towards 0.12 eV/Å. Atoms tagged 0 stayed where the potentials put them, and those tagged 2 moved as one body. The undoped stacks' and crystalline oxides' values were calculated beforehand in the DFT code, with the same PAW files. A threshold shift is the vacuum step of a blank, which is the same stack with a layer of HfO₂, less this stack's.", "check_against_measurements": "This method missed its check: for six elements, differences between mean shifts were 0.32 V off, where 0.25 was allowed and predicting no change gives 0.44. That supports a large change's direction, and not its size. The other quantities are unchecked. No measured shift was compared for Ce. No measured shift was compared for Ge.", "limits": "There is no silicon channel, gate metal or fixed charge, and the layer was put at the interface by hand. The potentials have no explicit long-range electrostatics. PET-MAD's energies favour large dipoles more than r²SCAN's do, so it probably exaggerates differences between layers. The slab's free faces can set its gap. The melt's height is fixed by an assumed volume for each oxide, which the added thickness mostly repeats.", "note": "This is one small glass. Its step scatters from glass to glass by 0.6 to 1.2 V, depending on the layer, so only the mean of many is a prediction. A state's shares are as the DFT code divides it among the atoms, and another division would give other shares.", "zero_of_the_shifts": "The blank only adds HfO₂ to HfO₂, which should shift nothing, yet its vacuum step lies 0.26 ± 0.05 V from that of the stack with no layer, for an unknown cause. So the zero of these shifts is unsure by about that much, and those from the blank were mostly more negative than the measured ones.", "threshold_shift_of_all_cells_V": {"mean": -0.281, "standard_error": 0.07, "cells": 121, "mean_from_the_stack_with_no_layer": -0.006}, "r2SCAN": {"vacuum_step_hafnia_less_silica_eV": -1.329, "slab_gap_eV": 0.845, "highest_filled_state_shares": {"O": 0.95, "Si": 0.0, "Hf": 0.05, "Ge": 0.0, "Ce": 0.0}, "lowest_empty_state_shares": {"O": 0.04, "Si": 0.0, "Hf": 0.0, "Ge": 0.0, "Ce": 0.95}, "threshold_shift_V": 0.331, "largest_force_left_eV_per_angstrom": 0.163, "dopants": {"Ce": {"effective_coordination_number": 4.25, "oxygen_bond_angstrom": 2.217, "share_of_its_oxygens_on_Si": 0.3, "share_of_its_oxygens_on_Hf": 0.6}, "Ge": {"effective_coordination_number": 3.97, "oxygen_bond_angstrom": 1.752, "share_of_its_oxygens_on_Si": 0.21, "share_of_its_oxygens_on_Hf": 0.53}}, "Si_O_Si_bridges": 45, "oxygens_on_one_Si": 7, "O_O_bonds": 0}, "structure_from_the_learned_potentials": {"cell_angstrom": [10.5, 10.5, 29.0], "elements": "O O Si Si Si Si O Si O O O Si O O O O O O O O Si Si Si Si O O O O O O O Si O O O O O O Si O Si O O O Si Si Si Si O O Si Si Si O O O Si O O O O O O Si Si Si O O O O O O Hf O O O Hf O Hf O O Hf Hf O Hf O O O O Hf O Hf Hf O O O O O O O O O O O O O O O O Hf O O Hf Hf O Hf O O O O Hf Hf Hf O Hf Hf Hf Hf O O O O O O Hf O O O O Hf Hf O O Hf O O O Ge O O O Ce O Ge Ge O O Ge Ge O Ge O O O O O Ce O", "tags": "010000111110011101010010010000100010011011011011111011111011000100110000112111222221222122211122112221212111111212222112121212211211222112112121111111111111111111111111", "positions_angstrom": [[1.488, 1.186, 6.804], [3.849, 1.383, 10.024], [5.208, 3.607, 6.148], [2.001, 6.512, 8.369], [0.108, 1.765, 7.499], [2.524, 10.424, 6.578], [10.199, 3.802, 10.779], [7.757, 1.192, 11.255], [4.455, 3.88, 12.001], [6.157, 1.165, 11.293], [8.253, 2.429, 10.385], [10.142, 4.735, 7.798], [2.964, 9.984, 8.097], [9.28, 7.927, 9.965], [4.649, 9.699, 10.224], [7.701, 9.17, 15.129], [0.076, 7.246, 5.005], [5.646, 6.514, 12.029], [6.92, 10.474, 6.017], [6.057, 9.069, 12.826], [5.449, 0.636, 6.351], [6.545, 5.991, 6.29], [5.309, 10.221, 13.754], [3.738, 6.014, 6.013], [5.057, 3.62, 7.765], [6.725, 4.282, 10.084], [7.717, 6.801, 5.534], [5.443, 2.107, 5.671], [2.614, 6.814, 5.18], [1.752, 9.341, 5.646], [2.128, 7.122, 9.864], [5.653, 4.68, 8.828], [9.348, 0.839, 6.989], [1.266, 7.563, 7.373], [6.794, 8.233, 10.369], [9.539, 5.99, 6.978], [3.376, 6.123, 7.598], [0.267, 6.938, 11.826], [8.606, 4.041, 10.266], [9.103, 8.836, 6.119], [4.681, 0.552, 11.193], [0.421, 1.804, 9.111], [10.342, 3.314, 7.018], [0.43, 1.491, 11.791], [5.626, 4.89, 11.402], [9.23, 7.217, 5.934], [2.85, 3.979, 11.957], [6.606, 7.833, 11.933], [4.672, 5.267, 9.969], [8.875, 4.427, 8.73], [0.666, 2.546, 10.557], [4.172, 0.146, 8.976], [1.859, 6.948, 11.456], [6.786, 4.348, 12.546], [8.609, 5.499, 11.128], [2.478, 5.562, 12.009], [9.256, 6.969, 11.278], [7.96, 9.428, 8.214], [2.148, 3.191, 10.749], [8.36, 10.336, 10.616], [6.523, 4.466, 5.722], [3.907, 4.44, 5.585], [3.986, 0.092, 5.831], [8.074, 9.015, 9.748], [1.427, 7.761, 5.756], [8.323, 10.082, 6.787], [9.725, 3.398, 13.853], [2.574, 8.006, 12.462], [5.176, 6.732, 5.823], [1.083, 5.178, 8.409], [6.45, 5.825, 7.94], [5.37, 0.556, 7.97], [7.663, 2.709, 20.078], [5.541, 10.162, 20.298], [7.539, 4.19, 22.173], [6.15, 9.605, 17.756], [5.624, 5.266, 16.285], [9.352, 5.484, 20.316], [7.54, 7.971, 23.552], [0.544, 6.724, 21.971], [4.039, 4.196, 22.183], [5.79, 5.307, 22.456], [4.037, 7.974, 23.558], [9.856, 9.123, 16.257], [5.79, 0.063, 22.465], [0.539, 4.195, 22.182], [9.289, 1.425, 23.945], [4.527, 4.793, 17.845], [2.288, 1.43, 23.952], [4.039, 2.726, 23.576], [5.789, 1.427, 23.942], [0.389, 4.256, 19.701], [7.529, 9.522, 19.377], [2.147, 0.108, 20.408], [2.289, 9.122, 23.989], [2.289, 3.875, 23.996], [1.692, 5.664, 15.356], [0.937, 0.029, 17.9], [9.286, 3.87, 23.994], [0.542, 9.449, 22.172], [4.032, 1.477, 21.989], [5.626, 2.023, 16.976], [2.288, 6.68, 23.936], [6.451, 7.872, 19.99], [7.538, 1.472, 21.987], [9.533, 6.312, 15.767], [3.745, 8.089, 18.715], [5.701, 5.451, 20.356], [7.011, 6.377, 15.005], [4.412, 8.929, 16.986], [8.308, 1.303, 16.05], [4.027, 6.725, 21.972], [0.445, 0.866, 19.915], [0.541, 7.972, 23.557], [5.791, 9.118, 23.984], [2.289, 0.068, 22.47], [7.539, 9.445, 22.166], [3.602, 2.408, 18.797], [3.706, 0.202, 17.603], [4.037, 9.449, 22.173], [2.323, 1.647, 17.519], [0.539, 2.725, 23.577], [5.261, 1.137, 18.707], [9.29, 6.675, 23.924], [4.224, 4.165, 19.656], [9.289, 5.306, 22.456], [2.289, 5.312, 22.461], [4.6, 8.25, 20.381], [7.6, 4.21, 18.872], [5.792, 3.872, 23.995], [6.874, 6.359, 17.522], [8.474, 8.018, 18.423], [5.787, 6.678, 23.923], [0.541, 1.477, 21.99], [7.539, 2.723, 23.573], [2.31, 4.786, 20.267], [9.662, 2.694, 20.269], [9.288, 9.116, 23.982], [9.264, 10.294, 20.292], [7.536, 6.117, 19.468], [9.291, 0.062, 22.465], [7.371, 1.089, 18.968], [7.537, 6.719, 21.969], [8.089, 7.59, 16.372], [10.304, 0.499, 14.344], [0.329, 4.761, 17.801], [5.617, 2.688, 20.1], [2.606, 4.142, 14.914], [4.601, 7.089, 16.088], [8.184, 7.519, 12.426], [6.088, 0.996, 14.36], [8.194, 4.955, 13.855], [0.84, 7.4, 17.704], [6.727, 1.979, 15.669], [0.963, 9.006, 17.004], [8.288, 1.306, 12.78], [1.049, 2.449, 18.806], [8.963, 10.361, 15.286], [9.93, 1.8, 13.193], [6.875, 3.723, 15.392], [0.515, 6.014, 16.663], [2.366, 8.807, 16.005], [4.182, 0.327, 12.704], [4.582, 9.38, 14.909], [4.152, 4.945, 14.786], [2.234, 3.421, 13.375], [3.434, 7.33, 14.284], [2.322, 2.87, 16.019]]}, "structure_after_r2SCAN": {"cell_angstrom": [10.5, 10.5, 29.0], "elements": "O O Si Si Si Si O Si O O O Si O O O O O O O O Si Si Si Si O O O O O O O Si O O O O O O Si O Si O O O Si Si Si Si O O Si Si Si O O O Si O O O O O O Si Si Si O O O O O O Hf O O O Hf O Hf O O Hf Hf O Hf O O O O Hf O Hf Hf O O O O O O O O O O O O O O O O Hf O O Hf Hf O Hf O O O O Hf Hf Hf O Hf Hf Hf Hf O O O O O O Hf O O O O Hf Hf O O Hf O O O Ge O O O Ce O Ge Ge O O Ge Ge O Ge O O O O O Ce O", "tags": "010000111110011101010010010000100010011011011011111011111011000100110000112111222221222122211122112221212111111212222112121212211211222112112121111111111111111111111111", "positions_angstrom": [[1.488, 1.186, 6.804], [3.82, 1.298, 10.11], [5.208, 3.607, 6.148], [2.001, 6.512, 8.369], [0.108, 1.765, 7.499], [2.524, 10.424, 6.578], [9.95, 3.402, 11.084], [7.705, 1.092, 11.149], [4.425, 3.649, 11.878], [6.124, 1.041, 11.38], [8.078, 2.238, 10.096], [10.142, 4.735, 7.798], [2.964, 9.984, 8.097], [9.275, 7.78, 9.913], [4.697, 9.63, 10.154], [7.713, 8.4, 15.05], [0.076, 7.246, 5.005], [5.731, 6.222, 12.057], [6.92, 10.474, 6.017], [5.976, 8.751, 12.669], [5.449, 0.636, 6.351], [6.545, 5.991, 6.29], [5.243, 9.782, 13.678], [3.738, 6.014, 6.013], [5.057, 3.62, 7.765], [6.741, 4.216, 10.019], [7.717, 6.801, 5.534], [5.443, 2.107, 5.671], [2.614, 6.814, 5.18], [1.752, 9.341, 5.646], [2.175, 7.043, 9.89], [5.653, 4.68, 8.828], [9.348, 0.839, 6.989], [1.266, 7.563, 7.373], [6.78, 7.986, 10.258], [9.539, 5.99, 6.978], [3.376, 6.123, 7.598], [0.286, 6.753, 11.771], [8.516, 3.859, 10.272], [9.103, 8.836, 6.119], [4.672, 0.397, 11.223], [0.332, 1.748, 9.11], [10.342, 3.314, 7.018], [0.563, 1.142, 11.711], [5.648, 4.649, 11.374], [9.23, 7.217, 5.934], [2.823, 3.775, 11.85], [6.644, 7.567, 11.831], [4.673, 5.178, 9.993], [8.99, 4.377, 8.828], [0.585, 2.345, 10.6], [4.172, 0.146, 8.976], [1.875, 6.78, 11.457], [6.824, 3.95, 12.399], [8.629, 5.334, 11.146], [2.496, 5.379, 12.045], [9.264, 6.813, 11.236], [7.96, 9.428, 8.214], [1.991, 3.164, 10.621], [8.269, 10.145, 10.683], [6.523, 4.466, 5.722], [3.907, 4.44, 5.585], [3.986, 0.092, 5.831], [8.051, 8.865, 9.714], [1.427, 7.761, 5.756], [8.323, 10.082, 6.787], [10.051, 2.676, 14.133], [2.615, 7.77, 12.514], [5.176, 6.732, 5.823], [1.083, 5.178, 8.409], [6.45, 5.825, 7.94], [5.37, 0.556, 7.97], [7.778, 1.904, 19.919], [5.64, 9.31, 20.13], [7.657, 3.308, 21.982], [6.276, 8.829, 17.614], [5.756, 4.517, 16.088], [9.455, 4.61, 20.132], [7.658, 7.089, 23.36], [0.662, 5.843, 21.779], [4.158, 3.314, 21.991], [5.908, 4.425, 22.265], [4.156, 7.092, 23.366], [10.001, 8.342, 15.97], [5.908, -0.819, 22.273], [0.658, 3.313, 21.991], [9.407, 0.544, 23.753], [4.639, 4.038, 17.637], [2.406, 0.548, 23.76], [4.157, 1.844, 23.384], [5.908, 0.546, 23.751], [0.517, 3.407, 19.538], [7.649, 8.7, 19.239], [2.263, -0.771, 20.21], [2.408, 8.241, 23.797], [2.407, 2.993, 23.804], [1.88, 4.993, 15.311], [1.052, -0.742, 17.659], [9.404, 2.989, 23.802], [0.66, 8.567, 21.981], [4.15, 0.595, 21.798], [5.786, 1.255, 16.909], [2.406, 5.798, 23.744], [6.566, 7.04, 19.824], [7.656, 0.591, 21.796], [9.678, 5.53, 15.647], [3.904, 7.269, 18.495], [5.819, 4.625, 20.168], [7.233, 5.551, 14.836], [4.584, 8.198, 16.838], [8.488, 0.525, 15.93], [4.146, 5.843, 21.78], [0.574, 0.022, 19.72], [0.659, 7.091, 23.365], [5.91, 8.236, 23.792], [2.408, -0.814, 22.278], [7.658, 8.563, 21.974], [3.714, 1.633, 18.601], [3.806, -0.572, 17.435], [4.156, 8.568, 21.981], [2.449, 0.892, 17.312], [0.657, 1.844, 23.385], [5.357, 0.334, 18.607], [9.409, 5.794, 23.733], [4.338, 3.371, 19.443], [9.408, 4.424, 22.265], [2.407, 4.431, 22.269], [4.706, 7.39, 20.188], [7.683, 3.386, 18.67], [5.911, 2.99, 23.803], [6.961, 5.604, 17.359], [8.598, 7.239, 18.236], [5.906, 5.796, 23.731], [0.659, 0.596, 21.798], [7.657, 1.842, 23.381], [2.434, 3.959, 20.084], [9.774, 1.837, 20.074], [9.406, 8.234, 23.79], [9.407, 9.434, 20.109], [7.641, 5.281, 19.288], [9.409, -0.82, 22.274], [7.47, 0.263, 18.859], [7.656, 5.837, 21.777], [8.204, 6.796, 16.21], [10.13, -0.352, 13.882], [0.491, 3.963, 17.656], [5.722, 1.895, 19.943], [2.718, 3.472, 14.798], [4.837, 6.44, 15.778], [8.216, 7.443, 12.332], [6.238, 0.389, 14.274], [8.391, 4.089, 13.735], [0.923, 6.662, 17.599], [6.911, 1.254, 15.633], [1.06, 8.219, 16.81], [8.348, 1.443, 12.61], [1.196, 1.628, 18.649], [9.001, 9.562, 15.091], [10.036, 1.252, 13.13], [7.041, 2.98, 15.301], [0.642, 5.258, 16.565], [2.465, 7.937, 15.814], [4.148, 0.055, 12.711], [4.555, 8.852, 14.789], [4.284, 4.217, 14.659], [2.234, 3.056, 13.186], [3.528, 6.752, 14.139], [2.492, 2.08, 15.769]]}, "run_times": ["melt and quench of 2 cells with the learned potential PET-MAD, 64 runs (168 atoms): 2,099 to 6,248 s each on 4 vCPUs (AMD EPYC, Intel Xeon).", "r²SCAN relaxation, 127 runs (168 atoms): 336 to 10,335 s each on 16 vCPUs (AMD EPYC, Intel Xeon).", "HSE06 single point, 4 runs (168 atoms): 605 to 1,280 s each on 16 vCPUs (AMD EPYC, Intel Xeon)."]}